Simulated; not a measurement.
{"formula": "Ni7AlAs2Te2", "space_group": "I4/mmm", "property": "relaxed structure and formation energy", "method": {"name": "r²SCAN", "program": "dft", "known_error": "On compounds other than oxides and halides in our tests, it missed measured formation enthalpies by 0.06 eV per atom and volumes by 1.6% on average. Its competing phases and elements may have used any of our builds. Put on one zero, their energies agreed within 0.13 meV per atom in nine of ten, but about one magnetic run in fifty ended in another state."}, "notes": ["A learned potential took the relaxation's first steps, and DFT finished it. No distortion of lower symmetry was looked for, except any that an order of spins or orbitals brings, so the crystal may be unstable against one.", "The values with spin–orbit coupling rest on a further run, with no atom moved. All the others leave it out.", "The hull is built from a list of measured and predicted phases of these elements, in the same method. Most of those were relaxed by a learned potential and then loosely by DFT, which in a few left the potential's cell as it was.", "In our tests the cohesive energies of 22 transition metals missed by 0.4 eV per atom on average, and a compound carries its elements' errors in proportion.", "The states at the Fermi level are averaged over about 0.1 eV.", "A label such as Ni1 counts that element's sites, in the structure's order.", "Our list of phases has no other structure of this formula, so none was compared."], "values": {"formation_energy_eV_per_atom": -0.291, "energy_above_hull_meV_per_atom": 49, "cohesive_energy_eV_per_atom": 4.16, "band_gap_eV": 0.0, "states_at_fermi_level_per_eV_per_atom": 0.32, "unenhanced_sommerfeld_coefficient_mJ_per_K2_per_mol_of_atoms": 0.75, "density_g_per_cm3": 7.67, "volume_Å3_per_atom": 15.22, "magnetic_order": "none", "formation_energy_with_spin_orbit_eV_per_atom": -0.289, "band_gap_with_spin_orbit_eV": 0.0, "states_at_fermi_level_with_spin_orbit_per_eV_per_atom": 0.31, "dimensions_of_bonding": 3, "is_polar": false, "nearest_neighbours_Å": {"Ni–As": 2.3, "Ni–Al": 2.5, "Ni–Ni": 2.5, "Ni–Te": 2.57}, "neighbours": {"Ni1": "8 Ni at 2.50 Å and 4 Al at 2.58 Å [cuboctahedron]", "Ni2": "1 As at 2.33 Å and 5 Te (1 at 2.57 and 4 at 2.59 Å) [NiAsTe₅ octahedron, angles 85 to 95°]", "Ni3": "2 As at 2.30 Å, 6 Ni (2 at 2.50 and 4 at 2.58 Å) and 2 Al at 2.50 Å", "Al": "12 Ni (8 at 2.50 and 4 at 2.58 Å) [cuboctahedron]", "As": "5 Ni (4 at 2.30 and 1 at 2.33 Å)", "Te": "5 Ni (1 at 2.57 and 4 at 2.59 Å) [TeNi₅ square pyramid]"}, "shortest_distances_of_other_pairs_Å": {"Al–Al": 3.65}, "lowest_mixture_of_other_formulas": [{"formula": "Ni5AlTe2", "space_group": "I4/mmm", "share_of_atoms": 0.561, "formation_energy_eV_per_atom": -0.351, "structure_is_by_analogy": true}, {"formula": "Ni11As8", "space_group": "P4_12_12", "share_of_atoms": 0.396, "formation_energy_eV_per_atom": -0.309, "structure_is_from": "the Materials Project"}, {"formula": "Al2Te3", "space_group": "P2_1/c", "share_of_atoms": 0.033, "formation_energy_eV_per_atom": -0.562, "structure_is_from": "the Materials Project"}, {"formula": "NiTe2", "space_group": "P-3m1", "share_of_atoms": 0.01, "formation_energy_eV_per_atom": -0.225, "structure_is_from": "the Materials Project"}], "energy_above_that_mixture_meV_per_atom": 49}, "structure": {"cell": {"a": 3.65, "c": 27.405}, "sites": [["Ni", "2a", 0, 0, 0], ["Ni", "4e", 0, 0, 0.1988], ["Ni", "8g", 0, 0.5, 0.0624], ["Al", "2b", 0, 0, 0.5], ["As", "4e", 0, 0, 0.1136], ["Te", "4e", 0, 0, 0.2926]], "relaxed_in": "r²SCAN", "before_relaxation": {"source": "a calculated one from the Alexandria database", "space_group": "I4/mmm", "cell": {"a": 3.675, "c": 27.779}, "sites": [["Ni", "2a", 0, 0, 0], ["Ni", "4e", 0, 0, 0.1985], ["Ni", "8g", 0, 0.5, 0.0627], ["Al", "2b", 0, 0, 0.5], ["As", "4e", 0, 0, 0.1141], ["Te", "4e", 0, 0, 0.2916]]}}, "notes_on_the_results": {"notes": ["Through its 1 As and 5 Te, Ni2 shares edges with 8 Ni, and corners with 8 Ni (Ni–As/Te–Ni 128 to 170°). Through its 2 As, Ni3 shares corners with 8 Ni (Ni–As–Ni 68 to 128°). That count leaves out Al.", "The formation energy is relative to ferromagnetic fcc Ni, fcc Al, black As (not its usual form) and trigonal Te.", "No lower state came from starting with parallel spins. The first, coarse run had moments, which died in the relaxation."]}, "run_times": {"relaxation_and_ground_state": ["The learned potential PET-OMat, first guess at the structure, which DFT may not use (12 atoms): 12 s on 4 vCPUs (Intel Xeon).", "r²SCAN single point, 5 runs (12 atoms): from 11 s (49 k-points, spin-polarised) to 23 s (484 k-points) on 4 vCPUs (AMD EPYC), summing to 85 s.", "r²SCAN relaxation, 3 runs (12 atoms): from 8 s (484 k-points, 4 steps) to 20 s (200 k-points, spin-polarised, 5 steps) on 16 vCPUs (AMD EPYC), summing to 41 s.", "r²SCAN single point with band energies (12 atoms, 256 k-points, bands at 151 k-points): 16 s on 16 vCPUs (AMD EPYC).", "r²SCAN single point with density of states (12 atoms, 144 k-points, 1,152-point k-mesh for the density of states): 9 s on 16 vCPUs (AMD EPYC).", "r²SCAN+SOC single point with density of states (12 atoms, 144 k-points, 1,152-point k-mesh for the density of states): 37 s on 16 vCPUs (AMD EPYC).", "Together these used 34 vCPU-minutes."]}}